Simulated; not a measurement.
{"formula": "TbCuS2", "space_group": "P2_1/c", "property": "quasiparticle band gap", "method": {"name": "G₀W₀ from r²SCAN with our DFT code's correction for the incomplete basis, without phonons or spin–orbit coupling", "program": "Our DFT code, with the basis correction from", "known_error": "In our tests on 40 compounds of Cu, G₀W₀ from r²SCAN with the basis correction and the self-energy's diagonal alone missed 26 measured band gaps by 0.3 eV on average (by 14% in the median) and by 0.8 at worst, and was too wide in 6 and too narrow in 20. It lay from 0.19 eV below to 0.78 eV above the 14 measured optical gaps, which excitons can lower, and differed from them by 7% in the median. Spin–orbit coupling was included in those tests."}, "notes": ["The remaining notes are on the crystal's structure and ground state.", "Tb is calculated as trivalent, with its 4f electrons held in the core, so their moment and levels are left out. Its PAW file is pslibrary's, regenerated with an added f projector that was set by agreement with VASP."], "caution": "The crystal's structure or ground state is in some doubt; see the notes after the results.", "values": {"band_gap_eV": 2.3, "gap_type": "direct", "valence_top_at": "Γ", "conduction_bottom_at": "Γ", "least_direct_gap_eV": 2.3, "numerical_error_eV": 0.25, "quasiparticle_weight_at_valence_top": 0.73, "quasiparticle_weight_at_conduction_bottom": 0.79, "gap_between_the_same_states_in_r²SCAN_eV": 1.49, "gap_between_the_same_states_with_bare_exchange_eV": 9.5}, "structure": {"cell": {"a": 6.382, "b": 7.006, "c": 6.731, "beta": 97.46}, "sites": [["Tb", "4e", 0.1932, 0.0492, 0.3019], ["Cu", "4e", 0.4174, 0.6574, 0.4459], ["S", "4e", 0.0762, 0.7266, 0.4975], ["S", "4e", 0.4108, 0.115, 0.7198]], "relaxed_in": "r²SCAN", "starting_structure": "a measured one from the Crystallography Open Database"}, "ground_state": {"method": "r²SCAN", "program": "our DFT code", "energy_above_hull_meV_per_atom": 0, "band_gap_eV": 1.49, "magnetic_order_without_4f_moments": "none"}, "notes_on_the_results": {"notes": ["On 27 k-points, with the screening and the empty bands cut off at 100 eV, G₀W₀'s gap is an unconverged 1.97 eV between the final edge states. Extrapolating the mesh, from 8 and 27 points, changes that by +0.01 eV. Our DFT code's own correction for the incomplete basis, taken from two further runs on that finer mesh, one without it and one with it and with the program's own choice of bands and screening cutoff, changes it by +0.32 eV. The numerical error is about ±0.25 eV, mostly from the basis. The basis's share of that error isn't measured for this crystal, but is taken as 40% of the correction, and at least 0.25 eV.", "The compact d levels of Cu converge very slowly with the basis in GW, so where they form a band edge, the gap rests on our DFT code's correction for that basis, and may be off by a few tenths of an eV.", "The 4f electrons of Tb are held in the core, so this is the gap between the other bands, and any 4f level inside it is missed.", "As is usual, this G₀W₀ takes only the self-energy's diagonal, and linearises the quasiparticle equation. The weights Z are from the runs without the basis correction.", "Our DFT code gives the quasiparticle levels and their correction for the basis, and our own scripts extrapolate them in k-points and interpolate them onto a denser mesh of k-points.", "The remaining notes are on the crystal's structure and ground state.", "Learned potentials relaxed some other structures of this formula and put them higher, and DFT didn't calculate them, so one may still be lower."]}, "run_times": {"this_property": ["Our DFT code, G₀W₀@r²SCAN quasiparticle energies with their ground state (16 atoms, 8 k-points, 762 bands, 100 eV screening cutoff): 64 s on 4 vCPUs (Intel Xeon).", "Our DFT code, G₀W₀@r²SCAN quasiparticle energies with their ground state (16 atoms, 3×3×3 k-mesh, 762 bands, 100 eV screening cutoff): 26 s on 16 vCPUs (Intel Xeon).", "Our DFT code, r²SCAN single point with band energies (16 atoms, 36 k-points, bands at 11 k-points): 25 s on 4 vCPUs (Intel Xeon).", "Our DFT code, G₀W₀@r²SCAN quasiparticle energies without the basis correction, with their ground state (16 atoms, 3×3×3 k-mesh, 762 bands, 100 eV screening cutoff): 4.2 min on 4 vCPUs (Intel Xeon).", "Our DFT code, G₀W₀@r²SCAN quasiparticle energies with the basis correction, with their ground state (16 atoms, 3×3×3 k-mesh, 474 bands, 100 eV screening cutoff): 5.0 min on 4 vCPUs (Intel Xeon).", "Together these used 50 vCPU-minutes."]}}